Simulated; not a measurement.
{"formula": "AgAu7", "space_group": "Fm-3m", "property": "electric field gradients and quadrupole couplings", "method": {"name": "r²SCAN", "program": "dft", "known_error": "These runs use's own PAW data, which differ from the ground state's."}, "notes": ["The gradients are for atoms at rest. Vzz is the tensor's principal value of largest size. A coupling is the size of eQVzz/h, for the isotope's tabulated quadrupole moment Q (Stone, IAEA, INDC(NDS)-0833, 2021). A site's number counts its element's sites in the structure's order.", "Spin–orbit coupling is left out, which can move the gradients at and beside Au. In our tests it moved some heavy elements' by next to nothing, and Bi's in Bi₂Se₃ by over half."], "caution": "Some of these results are doubtful; see the notes after them.", "structure": {"cell": {"a": 8.241}, "sites": [["Ag", "4a", 0, 0, 0], ["Au", "4b", 0.5, 0.5, 0.5], ["Au", "24d", 0, 0.25, 0.25]], "relaxed_in": "r²SCAN", "starting_structure": "a calculated one from the Open Quantum Materials Database"}, "values": {"sites": {"Ag": {"Vzz_1e21_V_per_m2": 0.0}, "Au1": {"Vzz_1e21_V_per_m2": 0.0}, "Au2": {"Vzz_1e21_V_per_m2": 4.56, "asymmetry": 0.07, "Vzz_axis": "along ⟨110⟩ (towards a neighbouring Ag)", "isotope": "197Au", "quadrupole_coupling_size_MHz": 60.3, "highest_NQR_line_MHz": 30.2}}}, "ground_state": {"method": "r²SCAN", "program": "dft", "energy_above_hull_meV_per_atom": 1, "magnetic_order": "none"}, "notes_on_the_results": {"notes": ["At Au2, a coarser mesh of k-points changes the gradient by 7%.", "By Löwdin's projections in the DFT code, Au2's d orbitals hold 9.78 electrons, and dxy + dx²−y² − (dxz + dyz)/2 − dz² is −0.01, with z along the axis of Vzz. These counts move charge from anions to cations, so they compare only between sites with like neighbours, and to about 0.03 electron. A positive imbalance makes Vzz more positive, but uneven p orbitals, which aren't counted, often outweigh it.", "The gradient at Au2 is less sure than the known error says. Those of linear gold(I) were 11 to 38% too small, and those of square-planar gold(III) up to 1.9 mm/s off, most of all where the measured one is near zero."]}, "run_times": {"this_property": ["r²SCAN single point with electric field gradients (8 atoms, 14×14×14 k-mesh): 28 s on 4 vCPUs (Intel Xeon).", "r²SCAN single point with electric field gradients on a coarser k-mesh as a check (8 atoms, 11×11×11 k-mesh): 12 s on 4 vCPUs (Intel Xeon).", "r²SCAN single point (8 atoms, 9×9×9 k-mesh): 10 s on 4 vCPUs (AMD EPYC).", "Together these used 3.3 vCPU-minutes."]}}